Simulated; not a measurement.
{"formula": "CoPt3", "space_group": "C2/m", "property": "orbital make-up of the electronic states", "method": {"name": "r²SCAN, with Löwdin's projections of the states", "program": "our DFT code", "known_error": "In our tests on 61 crystals, our DFT code and VASP agreed within 0.05 eV on a centre and 1 point on a share nine times in ten, but another choice of orbitals often changes a share by 10 to 60% of itself, and typically moves a centre by 0.1 eV, or by 0.3 for an early metal's d and 0.7 for a metal's p."}, "notes": ["Our DFT code projects the states on free atoms' orbitals, made orthogonal by Löwdin's method, and our own script averages over energy, so counts and shares are approximate.", "A shell's centre is the mean energy of the middle 80% of its filled states, over all its element's atoms, and its marks are the means around their 10% and 90% points. Its count includes its share of the bonds, so a formally empty shell has one too.", "Energies are from the Fermi level, and states are counted down to −12 eV. A shell may have gaps between its marks, so its centre is a mean and needn't be a level. Weight in a distant band can pull a mark far out, and the centre too.", "Densities of states are of both spins, and are converged to about 5%, except beside narrow peaks and in dips. Those at the Fermi level are averaged over about 0.1 eV, so beside a steep edge they take in its tail.", "The rest of the states lies in shells that aren't named, such as most elements' outer s, or in no orbital, as between the atoms. Most metals' empty p shells aren't projected on, so their neighbours' counts and shares take in part of that weight.", "These states are calculated without spin–orbit coupling, which would split Pt 5d.", "The remaining notes are on the crystal's structure and ground state.", "r²SCAN puts the magnetic metals Cr, Fe and Co too low in energy beside many of their compounds, so one that has been made can seem unstable, most of all where that element is among its competing phases.", "r²SCAN can give a metal moments that are too large, or that the real one lacks, and can choose the wrong order."], "values": {"filled_shells": {"Co 3d": {"electrons_per_atom": 7.6, "centre_eV": -2.62, "lower_mark_eV": -4.9, "upper_mark_eV": -0.6}, "Pt 5d": {"electrons_per_atom": 9.0, "centre_eV": -3.58, "lower_mark_eV": -6.2, "upper_mark_eV": -0.9}}, "states_at_the_fermi_level_per_eV_per_atom": 0.97, "mean_states_per_eV_per_atom_in_ranges_from_the_fermi_level": {"−1.5 to 0 eV": 1.23, "−0.3 to 0 eV": 1.07, "0 to 0.3 eV": 0.78, "0 to 1.5 eV": 0.73}, "shares_at_the_fermi_level_percent": {"Pt 5d": 66, "Co 3d": 27, "the rest": 8}, "states_at_the_fermi_level_per_eV_per_atom_of_its_element": {"Co 3d": 1.03, "Pt 5d": 0.84}}, "structure": {"cell": {"a": 9.093, "b": 2.738, "c": 4.732, "beta": 100.57}, "sites": [["Co", "2a", 0, 0, 0], ["Pt", "2d", 0, 0.5, 0.5], ["Pt", "4i", 0.255, 0, 0.7556]], "relaxed_in": "r²SCAN", "starting_structure": "a calculated one from the Alexandria database"}, "ground_state": {"method": "r²SCAN", "program": "our DFT code", "energy_above_hull_meV_per_atom": 52, "magnetic_order": "ferromagnetic"}, "notes_on_the_results": {"notes": ["Within 1.5 eV of the Fermi level the density of states, per eV and atom and averaged over about 0.1 eV, is highest (1.45) at the lower end of that range. Within 1.5 eV of the Fermi level it is lowest (0.41) at the upper end of that range.", "The remaining notes are on the crystal's structure and ground state.", "The crystal lies 52 meV per atom above another structure of this formula, a measured one (COD 1524398) in space group Pm-3m."]}, "run_times": {"this_property": ["Our DFT code, r²SCAN single point with density of states (4 atoms, 1,352 k-points, 8,750-point k-mesh for the density of states, spin-polarised): 74 s on 16 vCPUs (AMD EPYC)."]}}